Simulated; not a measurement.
{"material": "amorphous SiO₂/largely crystalline HfO₂ with an oxide layer of 50% Ba and 50% Pa", "family": "dipole layers between amorphous silica and largely crystalline hafnia", "design": {"dopant": "Ba", "codopant": "Pa", "share": 50}, "added_cations_1e14_per_cm2": {"Ba": 3.63, "Pa": 3.63}, "method": "Learned potentials made this structure. NEP89 quenched the two films, and PET-MAD relaxed them, and then, with every mass set to 25 u, melted the middle of the stack at 5000 K, held it at 3200 K for 4.5 ps, cooled it to 1400 K in 9 ps and then to 100 K, and relaxed it. r²SCAN at 500 eV (PAW, Γ point, dipole correction) then relaxed it for up to 12 steps, towards 0.12 eV/Å. Atoms tagged 0 stayed where the potentials put them, and those tagged 2 moved as one body. The undoped stacks' and crystalline oxides' values were calculated beforehand in the DFT code, with the same PAW files. A threshold shift is the vacuum step of a blank, which is the same stack with a layer of HfO₂, less this stack's.", "check_against_measurements": "This method missed its check: for six elements, differences between mean shifts were 0.32 V off, where 0.25 was allowed and predicting no change gives 0.44. That supports a large change's direction, and not its size. The other quantities are unchecked. No measured shift was compared for Ba. No measured shift was compared for Pa.", "limits": "There is no silicon channel, gate metal or fixed charge, and the layer was put at the interface by hand. The potentials have no explicit long-range electrostatics. PET-MAD's energies favour large dipoles more than r²SCAN's do, so it probably exaggerates differences between layers. The slab's free faces can set its gap. The melt's height is fixed by an assumed volume for each oxide, which the added thickness mostly repeats.", "note": "This is one small glass. Its step scatters from glass to glass by 0.6 to 1.2 V, depending on the layer, so only the mean of many is a prediction. A state's shares are as the DFT code divides it among the atoms, and another division would give other shares.", "zero_of_the_shifts": "The blank only adds HfO₂ to HfO₂, which should shift nothing, yet its vacuum step lies 0.26 ± 0.05 V from that of the stack with no layer, for an unknown cause. So the zero of these shifts is unsure by about that much, and those from the blank were mostly more negative than the measured ones.", "threshold_shift_of_all_cells_V": {"mean": -0.665, "standard_error": 0.073, "cells": 128, "mean_from_the_stack_with_no_layer": -0.401}, "r2SCAN": {"vacuum_step_hafnia_less_silica_eV": -0.478, "slab_gap_eV": 3.229, "highest_filled_state_shares": {"O": 0.94, "Si": 0.0, "Hf": 0.04, "Ba": 0.0, "Pa": 0.02}, "lowest_empty_state_shares": {"O": 0.15, "Si": 0.0, "Hf": 0.01, "Ba": 0.0, "Pa": 0.83}, "threshold_shift_V": -0.984, "largest_force_left_eV_per_angstrom": 0.063, "dopants": {"Ba": {"effective_coordination_number": 5.98, "oxygen_bond_angstrom": 2.743, "share_of_its_oxygens_on_Si": 0.43, "share_of_its_oxygens_on_Hf": 0.62}, "Pa": {"effective_coordination_number": 4.99, "oxygen_bond_angstrom": 2.152, "share_of_its_oxygens_on_Si": 0.23, "share_of_its_oxygens_on_Hf": 0.64}}, "Si_O_Si_bridges": 43, "oxygens_on_one_Si": 10, "O_O_bonds": 0}, "structure_from_the_learned_potentials": {"cell_angstrom": [10.5, 10.5, 30.0], "elements": "O Si O O O O O O O O O O O Si Si Si O O Si Si O O O O Si Si O Si Si O Si O Si O O O O Si O Si Si O O O Si O O O O O Si O O O O O O O Si O Si O Si O O Si Si Si Si O O O Hf O O Hf Hf O O O O O O O O O O O O Hf O O O Hf O Hf O O O O O O Hf O Hf O O Hf Hf Hf O O Hf O O O Hf Hf O O O O Hf O Hf Hf O Hf O Hf O Hf O O Hf Hf O O O Hf O O O Hf O O O O O Ba Pa O O Ba O Pa Ba Ba O Pa O Pa O O O O", "tags": "0110011100010000110011011111000110010011100000101001011000011110001100111112112222211121222111121121222111221121222211221121212211222112221112121111111111111111111111", "positions_angstrom": [[9.02, 7.674, 6.212], [2.105, 8.895, 17.233], [3.511, 8.05, 10.735], [6.569, 7.898, 8.821], [5.704, 0.952, 7.863], [8.533, 6.106, 18.406], [7.288, 6.088, 13.027], [2.68, 1.444, 10.152], [7.184, 9.766, 6.274], [5.627, 4.313, 5.645], [6.888, 3.154, 7.53], [9.713, 2.68, 12.702], [9.786, 10.264, 6.171], [10.114, 6.482, 6.55], [3.222, 9.884, 6.492], [6.782, 3.162, 5.902], [9.256, 4.706, 14.375], [2.058, 5.448, 13.053], [4.653, 4.762, 6.911], [9.652, 3.538, 6.186], [5.858, 6.063, 10.64], [0.952, 7.16, 10.715], [3.261, 10.345, 8.044], [5.822, 2.632, 9.903], [6.067, 5.459, 12.154], [2.112, 7.924, 9.876], [1.655, 9.478, 9.81], [9.98, 6.521, 10.905], [9.175, 4.836, 8.808], [6.327, 1.685, 5.411], [5.993, 0.391, 6.339], [7.412, 9.713, 10.57], [3.871, 8.891, 12.108], [0.166, 2.249, 6.044], [3.303, 5.57, 6.487], [9.828, 6.42, 12.521], [5.41, 5.811, 7.877], [2.508, 6.942, 6.904], [5.433, 9.334, 12.253], [5.85, 2.455, 11.504], [7.901, 8.603, 9.532], [2.224, 7.022, 8.496], [3.272, 8.268, 6.411], [9.987, 6.098, 8.142], [8.67, 9.215, 6.702], [1.891, 0.118, 5.87], [8.838, 7.539, 10.351], [4.352, 3.371, 7.748], [6.759, 1.243, 12.03], [10.084, 5.055, 5.739], [0.534, 0.724, 6.574], [9.851, 4.963, 10.32], [1.067, 7.062, 6.192], [3.002, 10.29, 12.22], [6.361, 3.856, 12.109], [8.748, 9.251, 8.324], [8.274, 3.358, 5.33], [9.363, 3.619, 7.769], [5.638, 2.512, 8.336], [4.384, 2.097, 12.021], [6.917, 10.098, 12.077], [4.727, 5.711, 13.012], [8.76, 6.122, 13.768], [4.597, 10.316, 5.771], [0.81, 0.624, 8.203], [6.348, 6.304, 9.077], [2.978, 1.376, 11.771], [3.321, 6.268, 13.645], [2.168, 0.381, 9.093], [7.698, 5.417, 9.072], [7.957, 9.843, 13.233], [1.931, 2.243, 12.56], [9.164, 4.408, 17.18], [1.669, 3.826, 15.398], [5.335, 6.414, 18.927], [1.954, 0.783, 24.237], [1.887, 10.275, 20.593], [0.247, 3.606, 21.006], [3.704, 7.182, 24.669], [3.703, 9.989, 24.61], [7.202, 9.99, 24.617], [7.205, 1.932, 24.668], [3.704, 4.739, 24.615], [8.863, 1.137, 19.044], [7.151, 0.9, 20.92], [5.63, 1.128, 18.824], [8.944, 4.786, 22.661], [5.647, 3.674, 18.958], [8.953, 7.507, 22.854], [8.953, 0.785, 24.24], [5.452, 10.034, 22.656], [10.436, 5.803, 16.477], [3.674, 8.926, 21.022], [5.42, 10.342, 20.553], [10.246, 2.648, 17.087], [1.954, 6.034, 24.242], [7.118, 6.252, 20.697], [7.226, 8.885, 20.927], [8.943, 10.034, 22.656], [9.113, 9.884, 15.964], [7.202, 4.741, 24.623], [5.453, 4.785, 22.66], [5.455, 0.784, 24.241], [7.12, 3.656, 21.052], [5.378, 5.002, 20.506], [8.825, 8.798, 18.858], [3.704, 1.93, 24.667], [0.205, 3.37, 23.142], [0.033, 2.44, 19.237], [1.901, 5.103, 20.483], [1.952, 4.781, 22.659], [1.89, 1.867, 18.605], [3.706, 8.619, 23.139], [1.955, 2.255, 22.85], [5.454, 7.506, 22.856], [1.951, 10.03, 22.654], [3.724, 7.642, 19.4], [7.202, 2.295, 19.505], [0.202, 9.989, 24.607], [0.205, 7.182, 24.667], [3.66, 0.938, 20.42], [7.043, 7.903, 17.07], [0.204, 8.618, 23.138], [5.401, 8.979, 19.053], [7.204, 3.375, 23.144], [9.021, 10.094, 20.461], [7.205, 7.183, 24.67], [3.705, 3.37, 23.141], [0.754, 8.148, 16.819], [9.084, 8.178, 16.763], [0.206, 1.93, 24.666], [8.953, 6.036, 24.245], [5.456, 2.257, 22.856], [3.695, 6.185, 20.858], [7.077, 7.695, 19.136], [5.455, 6.035, 24.245], [8.954, 2.258, 22.853], [0.203, 4.74, 24.613], [0.291, 6.257, 20.959], [3.935, 2.426, 18.881], [3.607, 3.658, 20.706], [1.954, 7.504, 22.852], [0.223, 9.007, 21.037], [7.204, 8.624, 23.142], [8.895, 7.316, 14.829], [3.337, 7.912, 13.307], [8.752, 3.628, 19.06], [0.281, 0.942, 20.598], [3.452, 7.932, 17.247], [8.428, 1.732, 14.842], [9.063, 5.362, 20.489], [7.545, 3.738, 16.406], [2.073, 6.557, 18.985], [5.619, 5.365, 16.55], [3.296, 4.3, 17.825], [1.89, 5.547, 16.993], [5.253, 9.862, 16.633], [10.45, 9.351, 13.799], [3.354, 6.092, 15.243], [0.618, 3.787, 13.346], [2.181, 9.353, 18.819], [1.792, 1.794, 16.271], [0.724, 4.463, 18.763], [0.548, 1.389, 14.744], [3.839, 1.879, 16.849], [2.388, 10.113, 16.209]]}, "structure_after_r2SCAN": {"cell_angstrom": [10.5, 10.5, 30.0], "elements": "O Si O O O O O O O O O O O Si Si Si O O Si Si O O O O Si Si O Si Si O Si O Si O O O O Si O Si Si O O O Si O O O O O Si O O O O O O O Si O Si O Si O O Si Si Si Si O O O Hf O O Hf Hf O O O O O O O O O O O O Hf O O O Hf O Hf O O O O O O Hf O Hf O O Hf Hf Hf O O Hf O O O Hf Hf O O O O Hf O Hf Hf O Hf O Hf O Hf O O Hf Hf O O O Hf O O O Hf O O O O O Ba Pa O O Ba O Pa Ba Ba O Pa O Pa O O O O", "tags": "0110011100010000110011011111000110010011100000101001011000011110001100111112112222211121222111121121222111221121222211221121212211222112221112121111111111111111111111", "positions_angstrom": [[9.02, 7.674, 6.212], [1.564, 8.891, 17.01], [3.492, 8.037, 10.663], [6.569, 7.898, 8.821], [5.704, 0.952, 7.863], [8.045, 6.142, 18.06], [7.13, 6.15, 12.86], [2.703, 1.455, 10.12], [7.184, 9.766, 6.274], [5.627, 4.313, 5.645], [6.888, 3.154, 7.53], [9.5, 2.789, 12.29], [9.786, 10.264, 6.171], [10.114, 6.482, 6.55], [3.222, 9.884, 6.492], [6.782, 3.162, 5.902], [8.925, 4.613, 14.208], [1.908, 5.396, 12.754], [4.653, 4.762, 6.911], [9.652, 3.538, 6.186], [5.739, 6.0, 10.564], [0.886, 7.212, 10.709], [3.261, 10.345, 8.044], [5.758, 2.598, 9.909], [5.925, 5.43, 12.08], [2.068, 7.925, 9.861], [1.64, 9.488, 9.802], [9.93, 6.553, 10.923], [9.175, 4.836, 8.808], [6.327, 1.685, 5.411], [5.993, 0.391, 6.339], [7.32, 9.778, 10.475], [3.817, 8.854, 12.047], [0.166, 2.249, 6.044], [3.303, 5.57, 6.487], [9.72, 6.424, 12.533], [5.41, 5.811, 7.877], [2.508, 6.942, 6.904], [5.388, 9.245, 12.203], [5.731, 2.448, 11.509], [7.876, 8.626, 9.523], [2.224, 7.022, 8.496], [3.272, 8.268, 6.411], [9.987, 6.098, 8.142], [8.67, 9.215, 6.702], [1.891, 0.118, 5.87], [8.784, 7.574, 10.376], [4.352, 3.371, 7.748], [6.58, 1.197, 12.052], [10.084, 5.055, 5.739], [0.534, 0.724, 6.574], [9.843, 5.001, 10.317], [1.067, 7.062, 6.192], [3.013, 10.286, 12.185], [6.276, 3.834, 12.112], [8.748, 9.251, 8.324], [8.274, 3.358, 5.33], [9.363, 3.619, 7.769], [5.638, 2.512, 8.336], [4.253, 2.18, 12.062], [6.831, 10.058, 12.0], [4.575, 5.651, 12.925], [8.542, 6.09, 13.68], [4.597, 10.316, 5.771], [0.81, 0.624, 8.203], [6.348, 6.304, 9.077], [2.899, 1.371, 11.755], [3.115, 6.196, 13.451], [2.168, 0.381, 9.093], [7.698, 5.417, 9.072], [7.916, 9.805, 13.099], [1.74, 2.133, 12.481], [8.724, 4.448, 16.885], [1.377, 3.784, 15.124], [4.822, 6.467, 18.681], [1.436, 0.846, 23.979], [1.388, 10.353, 20.344], [-0.292, 3.672, 20.749], [3.185, 7.244, 24.41], [3.185, 10.051, 24.351], [6.684, 10.053, 24.359], [6.687, 1.995, 24.409], [3.186, 4.802, 24.356], [8.383, 1.183, 18.806], [6.651, 0.986, 20.686], [5.17, 1.168, 18.569], [8.426, 4.849, 22.403], [5.16, 3.716, 18.727], [8.434, 7.57, 22.595], [8.435, 0.848, 23.981], [4.934, 10.097, 22.397], [10.159, 5.658, 16.149], [3.152, 8.993, 20.769], [4.936, 10.402, 20.308], [9.818, 2.676, 16.844], [1.436, 6.096, 23.983], [6.646, 6.318, 20.415], [6.685, 8.965, 20.668], [8.424, 10.097, 22.397], [8.708, 9.98, 15.828], [6.683, 4.804, 24.364], [4.934, 4.848, 22.402], [4.937, 0.847, 23.983], [6.666, 3.746, 20.778], [4.877, 5.065, 20.26], [8.316, 8.841, 18.656], [3.185, 1.992, 24.409], [-0.314, 3.433, 22.883], [-0.445, 2.485, 19.007], [1.4, 5.155, 20.242], [1.433, 4.844, 22.401], [1.398, 1.837, 18.379], [3.187, 8.682, 22.88], [1.436, 2.318, 22.591], [4.936, 7.569, 22.598], [1.433, 10.093, 22.396], [3.219, 7.699, 19.178], [6.724, 2.346, 19.25], [-0.317, 10.052, 24.349], [-0.314, 7.244, 24.409], [3.177, 0.995, 20.174], [6.528, 8.03, 16.836], [-0.314, 8.681, 22.879], [4.871, 9.034, 18.798], [6.686, 3.438, 22.886], [8.525, 10.161, 20.233], [6.687, 7.246, 24.411], [3.186, 3.433, 22.883], [0.236, 8.084, 16.624], [8.574, 8.28, 16.606], [-0.313, 1.993, 24.408], [8.434, 6.098, 23.986], [4.938, 2.32, 22.597], [3.21, 6.254, 20.639], [6.545, 7.769, 18.892], [4.937, 6.097, 23.987], [8.436, 2.321, 22.595], [-0.316, 4.802, 24.354], [-0.247, 6.292, 20.676], [3.464, 2.448, 18.635], [3.104, 3.724, 20.455], [1.436, 7.567, 22.593], [-0.28, 9.08, 20.77], [6.685, 8.687, 22.883], [8.558, 7.261, 14.77], [3.214, 7.864, 13.198], [8.288, 3.676, 18.774], [-0.216, 1.021, 20.393], [2.908, 7.942, 16.987], [8.047, 1.768, 14.531], [8.551, 5.362, 20.221], [7.112, 3.708, 16.156], [1.613, 6.575, 18.749], [5.241, 5.358, 16.358], [2.835, 4.26, 17.589], [1.534, 5.594, 16.759], [4.716, 9.913, 16.377], [10.318, 9.317, 13.827], [3.053, 6.024, 15.048], [0.383, 3.719, 13.148], [1.672, 9.389, 18.569], [1.294, 1.818, 16.096], [0.296, 4.483, 18.522], [0.135, 1.49, 14.464], [3.358, 1.803, 16.636], [1.749, 10.097, 15.937]]}, "run_times": ["melt and quench of 2 cells with the learned potential PET-MAD, 64 runs (166 atoms): 2,533 to 7,048 s each on 4 vCPUs (AMD EPYC, Intel Xeon).", "r²SCAN relaxation, 128 runs (166 atoms): 292 to 1,799 s each on 16 vCPUs (AMD EPYC, Intel Xeon).", "HSE06 single point, 4 runs (166 atoms): 450 to 884 s each on 16 vCPUs (AMD EPYC, Intel Xeon)."]}